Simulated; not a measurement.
{"formula": "LiP", "space_group": "P2_1/c", "property": "electric field gradients and quadrupole couplings", "method": {"name": "r²SCAN", "program": "dft", "known_error": "In our tests on 74 crystals, 83 quadrupole couplings of various elements lay typically 10% from the measured ones, and within 25% four times in five, though small ones can be far off."}, "notes": ["The gradients are for atoms at rest. Vzz is the tensor's principal value of largest size. A coupling is the size of eQVzz/h, for the isotope's tabulated quadrupole moment Q (Stone, IAEA, INDC(NDS)-0833, 2021). A site's number counts its element's sites in the structure's order.", "The remaining notes are on the crystal's structure and ground state.", "The gap in r²SCAN is typically 20 to 30% too narrow, by our tests."], "caution": "Some of these results are doubtful; see the notes after them.", "structure": {"cell": {"a": 5.602, "b": 4.948, "c": 10.236, "beta": 117.98}, "sites": [["Li", "4e", 0.2159, 0.1132, 0.329], ["Li", "4e", 0.2266, 0.6587, 0.5308], ["P", "4e", 0.3059, 0.157, 0.6127], ["P", "4e", 0.3167, 0.6057, 0.2923]], "relaxed_in": "r²SCAN", "starting_structure": "a measured one from the Crystallography Open Database"}, "values": {"sites": {"Li1": {"Vzz_1e21_V_per_m2": -0.029, "asymmetry": 0.84, "Vzz_axis": "at 72° to its shortest bond (to P)", "isotope": "7Li", "quadrupole_coupling_size_MHz": 0.029, "highest_NQR_line_MHz": 0.016}, "Li2": {"Vzz_1e21_V_per_m2": -0.036, "asymmetry": 0.42, "Vzz_axis": "at 51° to its shortest bond (to P)", "isotope": "7Li", "quadrupole_coupling_size_MHz": 0.035, "highest_NQR_line_MHz": 0.018}, "P1": {"Vzz_1e21_V_per_m2": -10.6, "asymmetry": 0.81}, "P2": {"Vzz_1e21_V_per_m2": -10.7, "asymmetry": 0.81}}}, "ground_state": {"method": "r²SCAN", "program": "dft", "energy_above_hull_meV_per_atom": 0, "magnetic_order": "none"}, "notes_on_the_results": {"notes": ["Where the asymmetry is near 1, Vzz's sign and axis say little."]}, "run_times": {"this_property": ["r²SCAN single point with electric field gradients (16 atoms, 150 k-points): 5 s on 16 vCPUs (AMD EPYC)."]}}